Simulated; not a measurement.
{"formula": "Y2Ge2O7", "space_group": "C2/m", "property": "spin–orbit splittings at the band edges", "method": {"name": "r²SCAN with spin–orbit coupling", "program": "dft", "known_error": "In our tests on 11 semiconductors with no atom heavier than tellurium, r²SCAN's split-off energies were typically 5% under the measured ones (in Carrier and Wei, arXiv:cond-mat/0403409), while its gaps are usually too narrow, and its spin splittings have had only one test against measurement (Sakano et al., arXiv:1205.3005)."}, "notes": ["The bands, and so the gap, were made self-consistent with spin–orbit coupling, with no atom moved.", "The crystal has an inversion, which with time reversal keeps every level twofold, so no band's spins are split.", "The remaining notes are on the crystal's structure and ground state.", "The gap in r²SCAN is typically 20 to 30% too narrow, by our tests."], "structure": {"cell": {"a": 7.004, "b": 9.136, "c": 4.956, "beta": 102.1}, "sites": [["Y", "4g", 0, 0.3058, 0], ["Ge", "4i", 0.2286, 0, 0.4104], ["O", "2c", 0, 0, 0.5], ["O", "4i", 0.3972, 0, 0.7241], ["O", "8j", 0.2399, 0.1578, 0.2139]], "relaxed_in": "r²SCAN", "starting_structure": "a calculated one from the Alexandria database"}, "values": {"r²SCAN_gap_without_the_coupling_eV": 4.77, "r²SCAN_gap_with_the_coupling_eV": 4.77, "valence_top_at": "Γ", "conduction_bottom_at": "Γ", "valence_spin_splitting_meV": 0, "valence_spin_splitting_coefficient_α_eV_Å": 0, "conduction_spin_splitting_meV": 0, "conduction_spin_splitting_coefficient_α_eV_Å": 0}, "ground_state": {"method": "r²SCAN", "program": "dft", "energy_above_hull_meV_per_atom": 23, "magnetic_order": "none"}, "notes_on_the_results": {"notes": ["Without the coupling, neither edge is a threefold level that lies clear of the other bands, so no split-off energy is given.", "The remaining notes are on the crystal's structure and ground state.", "The crystal lies 23 meV per atom above another structure of this formula, one from the Materials Project in space group Fd-3m.", "Another structure of this formula, a measured one (COD 2016209) in space group P4_32_12, lies 14 meV per atom below the crystal."]}, "run_times": {"this_property": ["r²SCAN+SOC single point with band energies (11 atoms, 60 k-points, with a search for the band edges over many further k-points): 12 s on 16 vCPUs (AMD EPYC)."]}}